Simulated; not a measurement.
{"formula": "ScCoRu", "space_group": "Imma", "property": "altermagnetism and spin splitting", "method": {"name": "r²SCAN", "program": "The DFT code and BoltzTraP2 26.3.1", "known_error": "Its classing of a given order agreed with a second analysis for all 137 antiferromagnets in our tests, and r²SCAN overstated the largest splitting by 40% in the one metal that we set against photoemission (Yang et al., arXiv:2405.12575)."}, "notes": ["The remaining notes are on the crystal's structure and ground state.", "r²SCAN puts the magnetic metals Cr, Fe and Co too low in energy beside many of their compounds, so one that has been made can seem unstable, most of all where that element is among its competing phases.", "r²SCAN can give a metal moments that are too large, or that the real one lacks, and can choose the wrong order."], "caution": "The crystal's structure or ground state is in some doubt; see the notes after the results.", "structure": {"cell": {"a": 5.078, "b": 5.096, "c": 6.979}, "sites": [["Sc", "4e", 0, 0.25, 0.6285], ["Co", "4c", 0.25, 0.25, 0.25], ["Ru", "4a", 0, 0, 0]], "relaxed_in": "r²SCAN", "starting_structure": "a calculated one, made by putting other elements into a structure from the Materials Project or the Crystallography Open Database and relaxing it with the learned potential PET-OMat"}, "values": {"is_altermagnet": true, "largest_spin_moment_within_a_sphere_μB": 1.58, "wave_type": "d", "mean_splitting_in_the_top_1_eV_of_filled_states_eV": 0.246, "mean_splitting_in_the_bottom_1_eV_of_empty_states_eV": 0.16, "largest_splitting_in_those_filled_states_eV": 1.254, "largest_spin_polarisation_of_a_current_percent": 82, "is_clearly_below_other_sorts_of_order": false, "best_other_order_less_best_altermagnet_meV_per_magnetic_atom": 3.6}, "ground_state": {"method": "r²SCAN", "program": "dft", "energy_above_hull_meV_per_atom": 31, "magnetic_order": "antiferromagnetic", "kind_of_order_is_decided_in_this_method": false}, "notes_on_the_results": {"notes": ["In the calculated order, spins are opposed in all of the Co–Co pairs at 2.54 Å. The real crystal's pattern can be another.", "It is an altermagnet, of d-wave type. No translation or inversion takes one spin's atoms to the other's, but a twofold rotation does. So the two spins' bands are split, with a sign that changes across two surfaces through Γ. Of the orders that were searched, the best that isn't an altermagnet lies within 4 meV per Co of it, which is too close to rank. An order that alternates from cell to cell is no altermagnet. For each of the 4 distinct ways to double the cell, the one that is most like this order was also run, with no atom moved from this order's own relaxed structure. The lowest of those, which alternates across the (101) planes, lies 79 meV per Co higher. The energy that is given for the best other order counts the lowest of the doubled cells too.", "The splittings leave out spin–orbit coupling, and are between each band and the same band of the other spin at its k-point. A mean splitting is over a mesh of 1,009 k-points that is skewed to keep off the planes where symmetry allows no splitting. The largest splitting found in the top 1 eV of the filled states is 1.25 eV, between −0.72 and +0.54 eV from the Fermi level, at the zone-boundary point k = (0.5, 0, 0.5). Bands are paired in order of energy, which understates a splitting where they cross. By BoltzTraP2, at 300 K and with one relaxation time for both spins, a current is polarised by up to 82%, one way along [1 0 1] and the other way along [1 0 −1]. Here k is in the reciprocal axes of the conventional cell.", "The remaining notes are on the crystal's structure and ground state.", "The magnetic order is undecided, since the lowest states are too close to rank with confidence."]}, "run_times": {"this_property": ["r²SCAN single point with band energies (6 atoms, 960 k-points, bands at 504 k-points, spin-polarised): 66 s on 16 vCPUs (AMD EPYC).", "BoltzTraP2, band interpolation and Boltzmann transport for one spin (6 atoms, 10 bands, 595 irreducible k-points): 5 s on 16 vCPUs (AMD EPYC).", "r²SCAN single point (6 atoms, 8×8×8 k-mesh, spin-polarised): 25 s on 4 vCPUs (AMD EPYC).", "r²SCAN single point, 4 runs (12 atoms, 256 k-points, spin-polarised): 16 to 34 s each on 16 vCPUs (AMD EPYC), summing to 97 s.", "Together these used 46 vCPU-minutes."]}}